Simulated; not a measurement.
{"formula": "InAlSb2", "space_group": "P-4m2", "property": "point defect", "of": {"defect": "Sn on In's site"}, "method": {"name": "r²SCAN+rVV10 supercell at one k-point, searched from several starting structures in PBEsol, corrected for its size, and set against HSE06's band edges", "program": "VASP 6.6.1, with our DFT code for the band edges and the permittivity, and pydefect 0.10.1 for the correction", "known_error": "Twenty donors' levels were 0.15 eV from measured ones on average, but the seven deeper than 0.1 eV were 0.4 off and the worst 1.4; formation energies were 0.5 eV off for Schottky and Frenkel pairs, nearly all in halides, and a like calculation of neutral oxygen vacancies was 0.8 eV off."}, "notes": ["Charges from +1 to −1 were calculated, in a supercell of 48 atoms whose images lie 11.8 Å apart. There, at one mean-value k-point, away from Γ, VASP relaxed twelve defect structures with PBEsol, and then, with r²SCAN+rVV10, the best at each charge that the defect held. A relaxation stops, often at its first step in the second functional, once it is predicted to gain under 4 meV more in the first or 8 meV in the second, and that gain is counted. One that runs out of steps may have up to 50 meV left. The size correction (after Kumagai and Oba) uses a static permittivity of 13.5 to 13.8 by axis.", "Only the nearest neighbours are listed, so longer bonds may be left out.", "The remaining notes are on the crystal's structure and ground state.", "Without spin–orbit coupling, a narrow gap in r²SCAN+rVV10 of a compound of Sb, Te, Hg or Tl can be too wide as well as too narrow.", "With spin–orbit coupling a gap in r²SCAN+rVV10 is usually too narrow, so it needn't be nearer the real one than the gap without."], "caution": "Some of these results are doubtful; see the notes after them.", "structure": {"cell": {"a": 4.476, "c": 6.34}, "sites": [["In", "1a", 0, 0, 0], ["Al", "1c", 0.5, 0.5, 0.5], ["Sb", "2g", 0, 0.5, 0.2669]], "relaxed_in": "r²SCAN+rVV10", "starting_structure": "a calculated one from the Materials Project"}, "values": {"host_band_gap_eV": 1.26, "stable_charges": [1, 0], "further_charges_may_be_stable": true, "transition_levels": [{"charges": "+1/0", "above_valence_band_eV": null, "below_conduction_band_eV": null}], "formation_energy_with_fermi_level_at_valence_band_top_eV": {"+1": -0.25, "0": null, "-1": 2.19}, "formation_energy_with_fermi_level_in_mid_gap_eV": 0.38, "growth_for_these_energies": {"favours_the_defect": "most", "chemical_potentials_from_elements_at_0_K_eV": {"Sn": 0.0, "In": -0.4}, "in_equilibrium_with": ["the phases into which the crystal would decompose, in its place", "elemental Sb", "elemental Sn", "solid InSb from the Materials Project"]}, "unpaired_electrons": {"+1": 0, "0": 1}}, "ground_state": {"method": "r²SCAN+rVV10", "program": "our DFT code", "energy_above_hull_meV_per_atom": 8, "magnetic_order": "none"}, "notes_on_the_results": {"notes": ["Aligned by the mean electrostatic potential, HSE06's valence-band top lies 0.16 eV below r²SCAN+rVV10's, and its conduction-band bottom 0.10 eV above r²SCAN+rVV10's, whose gap is 0.99 eV with the supercell's settings. These values leave out spin–orbit coupling, which narrows the ground state's gap by 0.22 eV. Unless it is said below, a deep level stays put while those edges move, so its depth changes by that edge's shift.", "It isn't known whether the defect can turn negative.", "At a charge of +1, it has 4 Sb at 2.82 Å, where In had 4 Sb at 2.81 Å. At a charge of 0 the defect has the localised electron. 25% of its orbital is on one Sn, with 39% in all on four Sb nearby. The Sn's 4 bonds to Sb, of 2.82 Å, lengthen by 0.08 Å.", "At a charge of −1 it or the atoms near it can rearrange, but the best such structure that was found misses being stable by 0.11 eV where it comes nearest: it has 3 Sb at 2.84 to 2.89 Å, 2 Al at 3.25 Å and 1 In at 3.34 Å, where In had 4 Sb at 2.81 Å (of which 1 Sb is now 4.10 Å away), and lies 1.7 Å off the site.", "These energies put the crystal 6 meV per atom above its competing phases of other formulas, which is within the functional's error, so it is taken as level with them, which narrows the chemical potentials' range or fixes them.", "The following capture's numbers are only for information, and aren't settled, since the energy of one of its two charges isn't. At a charge of 0 the defect can capture a hole from the valence-band top, which frees 1.07 eV. The atoms then move, by 2.4 amu^½ Å in mass-weighted distance, and give 0.18 eV to phonons, so the emission peaks at 0.89 eV. Of that relaxation, 0.02 eV is the correction for the cell's size, mostly for the ions' polarisation beyond it. The motion and its forces are only those within the cell. By the forces that set off that motion, the phonons' mean energy is 24 meV, and so the Huang–Rhys factor is 7.6. That makes the band 0.15 eV wide at half its height in the cold, and 0.24 eV at 300 K. The two states' parabolas cross 1.1 eV up, which is the classical barrier to capture without light. Any error in HSE06's gap passes into these energies.", "At a charge of 0 the electron is loosely trapped. In our tests such ones came out up to 1.1 eV deeper than in HSE06, so that charge's energy and levels aren't settled.", "These numbers aren't settled, and are only for information. With the Fermi level at the valence-band top, the formation energy came out at 0.82 eV at a charge of 0. A localised carrier's energy is from an orbital of the distorted cell without it, and moves with its band edge from r²SCAN to HSE06. Counted from the valence-band top, the runs put the level (+1/0) at 1.07 eV.", "With the Fermi level less than 0.25 eV above the valence-band top its energy is below zero, so it would form until it had pushed the Fermi level back.", "The remaining notes are on the crystal's structure and ground state.", "The crystal lies 8 meV per atom above another structure of this formula, one from Alexandria in space group I-42d."]}, "run_times": {"this_property": ["Our DFT code, r²SCAN single point, 2 runs (4 atoms): 3 s (294 k-points) and 6 s (72 k-points) on 4 vCPUs.", "Our DFT code, r²SCAN single point with band energies, 3 runs (4 atoms): from 4 s (245 k-points, bands at 4 k-points) to 13 s (72 k-points, bands at 66 k-points) on 4 vCPUs (Intel Xeon), summing to 27 s.", "Our DFT code, HSE06 single point with band energies (4 atoms, 108 k-points, bands at 2 k-points): 17 s on 16 vCPUs (AMD EPYC).", "Our DFT code, r²SCAN DFPT Γ-point phonons, permittivity and Born charges with their ground state (4 atoms, 245 k-points, further k-points of its own for the field's response): 78 s on 4 vCPUs (Intel Xeon Platinum 8488C).", "pydefect, finite-size charge corrections, 14 runs: 2 to 3 s each on 4 vCPUs (AMD EPYC), summing to 30 s.", "Its runs, timed or not, include those on the perfect crystal, and any on an element, but not those behind its hull of competing phases."]}}